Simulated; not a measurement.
{"material": "I4/m XeIF₇(001) on P4₂/nmc ZrO₂(001)", "family": "junctions of semiconductors and insulators", "design": {"substrate": "ZrO2 P4_2/nmc", "film": "XeIF7", "fit": 1}, "method": "One abrupt interface between two stoichiometric slabs in vacuum, at 0 K, with the film strained to the substrate. Indices are on the axes of each space group's standard setting. Each crystal was relaxed beforehand in r²SCAN+rVV10 in VASP. The learned potential PET-MAD ranked its faces and endings, and with D3 chose the arrangement, and but for magnetic metals and some other magnets set the film's thinning and inner displacements and each slab's far face, which DFT holds as they are. r²SCAN+rVV10 in our DFT code (PAW, 480 eV, dipole correction) relaxed up to 6 Å on each side of the interface, and the same atoms of each slab alone, for up to three pairs of endings. The values are those of the pair with the highest work of separation less the cost of its two cuts, which is the potential's less what the bare slabs gain in DFT. Band edges are those of the unstrained bulk crystals in HSE06, plus any spin–orbit shift from r²SCAN in VASP, lined up by the atoms' potentials in each slab's middle, and followed to the interface along any field there.", "check_against_measurements": {"summary": "The valence offsets were compared with published measurements on 103 pairs, whatever face was measured, and the conduction offsets on 40, many of them derived from measured gaps. They were 0.91 and 0.93 eV off (root mean square). Half of the valence offsets were within 0.38 eV, but 19 missed by over 1 eV, and the worst by 3.9 eV. Sorted afterwards, those with a face that is said to be made neutral by a partly filled plane, or with a warning of a field, did no better than predicting no change, and those with a gap of over 6 eV were about 1.2 eV off. The work and the dipole are unchecked. About a fifth of the library was added after this comparison: most of its magnets, ordered alloys and semimetals, every crystal of over 24 atoms, and those with Pr, Nd or a noble gas.", "properties": {"valence offset": {"bar": "missed, with a mean error in a change of 0.92 eV, against a bar of 0.35 and 1.76 for predicting no change", "least_change_taken_as_resolved": "0.95 eV"}, "conduction offset": {"bar": "missed, with a mean error in a change of 0.70 eV, against a bar of 0.35 and 1.42 for predicting no change", "least_change_taken_as_resolved": "0.95 eV"}}}, "known_limit": "Our DFT code often warns that a k-mesh, which is shifted off Γ, lacks the crystal's symmetry. For 107 bulk crystals with that warning, the HSE06 gaps were within 0.1 eV of VASP's. Its effect on the slabs is untested.", "warnings": ["Nothing tests how far the two crystals would react in time, or whether this interface could be grown. Other faces, endings or oxygen contents can give very different values."], "caution": "Some of these results are doubtful; see the notes after them.", "substrate": {"formula": "ZrO2", "space_group": "P4_2/nmc", "lattice_lengths_A": [3.596, 3.596, 5.201], "face": "(001)", "cells_in_the_ending": 1, "outer_planes_before_relaxing": "O, Zr at 1.0 Å, O at 2.1 Å, O at 2.6 Å", "on_the_relaxed_bare_face": "each element's outermost atom lies at a depth of 0.0 Å for O and 0.9 Å for Zr", "hse06_gap_eV": 5.69, "r2scan_rvv10_gap_without_spin_orbit_coupling_eV": 4.58, "spin_orbit_coupling_included": true, "bare_ionisation_energy_eV": 8.89, "bare_electron_affinity_eV": 3.19}, "film": {"formula": "XeIF7", "space_group": "I4/m", "lattice_lengths_A": [7.415, 7.415, 10.536], "face": "(001)", "cells_in_the_ending": 1, "outer_planes_before_relaxing": "F, F₄ at 1.5 Å, I at 1.8 Å", "on_the_relaxed_bare_face": "each element's outermost atom lies at a depth of 0.0 Å for F, 1.8 Å for I and 4.1 Å for Xe", "note": "The lattice lengths are the unstrained crystal's, and the bare levels the strained film's.", "hse06_gap_eV": 4.69, "r2scan_rvv10_gap_without_spin_orbit_coupling_eV": 3.56, "spin_orbit_coupling_included": true, "bare_ionisation_energy_eV": 10.29, "bare_electron_affinity_eV": 5.59}, "fit": "1 cell of XeIF₇(001) on 4 of ZrO₂(001), with [100] along [100], in 51.7 Å² and 156 atoms; the film is strained by −3.0% and −3.0% in the plane and +2.0% along its normal", "values": {"valence_offset_eV": -2.24, "conduction_offset_eV": -3.24, "work_of_separation_J_per_m2": 0.18, "shortest_distance_across_A": 2.64, "interface_dipole_eV": -0.84, "alignment": "staggered (type II), with the lower conduction edge in XeIF₇ and the higher valence edge in ZrO₂"}, "standard_errors": {}, "definitions": {"valence_offset_eV": "The film's valence edge less the substrate's.", "conduction_offset_eV": "The film's conduction edge less the substrate's.", "work_of_separation_J_per_m2": "The energy to part the interface into two relaxed slabs, with the film still strained.", "shortest_distance_across_A": "The shortest distance between an atom of the substrate and one of the film.", "interface_dipole_eV": "How far joining raises the film's levels against the substrate's, from where a common vacuum level puts them."}, "search": ["the learned potential PET-MAD, with D3's dispersion, relaxed 32 placings, and has a work of separation of 0.30 J/m² for this one", "ZrO₂ ends, before relaxing and in one cell of its face, in O, Zr at 1.0 Å, O at 2.1 Å, O at 2.6 Å", "XeIF₇ ends, before relaxing and in one cell of its face, in F, F₄ at 1.5 Å, I at 1.8 Å"], "other_endings": [], "bonding": "shortest distance across 2.64 Å (F–Zr, the film's atom first); contacts within 1.17 times their covalent radii and 0.7 Å of both atoms' shortest: F–Zr 3.9 per nm² at 2.64–2.65 Å", "structure": {"cell_A": [[7.192, 0.0, 0.0], [0.0, 7.192, 0.0], [0.0, 0.0, 56.0]], "symbols": "O Zr O O Zr O O Zr O O Zr O O Zr O O Zr O O Zr O O Zr O O Zr O O Zr O O Zr O O Zr O O Zr O O Zr O O Zr O O Zr O O Zr O O Zr O O Zr O O Zr O O Zr O O Zr O O Zr O O Zr O O Zr O O Zr O O Zr O O Zr O F F F F F I Xe Xe F F F F F I F F F F F F F F I F Xe Xe F F F F F I F F F F F F F F I F Xe Xe F F F F F I F F F F F F F F I F Xe Xe F F F F I F F F F F", "substrate_atoms": 84, "positions_from_the_learned_potential_A": [[1.78, 0.01, 6.51], [1.78, 1.8, 7.46], [7.18, 1.81, 8.4], [1.78, 0.01, 9.13], [7.17, 0.0, 10.1], [7.19, 1.8, 11.11], [1.8, 0.0, 11.71], [1.8, 1.8, 12.72], [0.0, 1.8, 13.76], [1.8, 0.0, 14.28], [0.0, 0.0, 15.32], [0.0, 1.8, 16.36], [1.8, 0.0, 16.88], [1.8, 1.8, 17.92], [7.19, 1.81, 18.91], [1.78, 0.0, 19.53], [0.0, 7.17, 20.55], [7.15, 1.79, 21.46], [1.64, 7.18, 22.27], [1.42, 1.82, 23.18], [6.87, 1.97, 24.1], [1.78, 3.6, 6.51], [1.78, 5.4, 7.46], [7.18, 5.4, 8.4], [1.78, 3.6, 9.13], [7.17, 3.6, 10.1], [7.19, 5.4, 11.11], [1.8, 3.6, 11.71], [1.8, 5.39, 12.72], [0.0, 5.39, 13.76], [1.8, 3.6, 14.28], [0.0, 3.6, 15.32], [0.0, 5.39, 16.36], [1.8, 3.6, 16.88], [1.8, 5.39, 17.92], [0.0, 5.39, 18.92], [1.8, 3.6, 19.51], [0.01, 3.59, 20.53], [6.98, 5.38, 21.49], [1.68, 3.59, 22.18], [1.92, 5.36, 23.17], [0.13, 5.31, 24.13], [5.38, 0.01, 6.51], [5.38, 1.8, 7.46], [3.58, 1.81, 8.4], [5.38, 0.01, 9.13], [3.58, 0.0, 10.1], [3.59, 1.8, 11.11], [5.39, 0.0, 11.71], [5.39, 1.8, 12.72], [3.6, 1.8, 13.76], [5.39, 0.0, 14.28], [3.6, 0.0, 15.32], [3.6, 1.8, 16.36], [5.39, 0.0, 16.88], [5.39, 1.8, 17.92], [3.59, 1.79, 18.92], [5.4, 0.0, 19.53], [3.61, 7.19, 20.53], [3.57, 1.78, 21.5], [5.26, 7.18, 22.28], [5.0, 1.79, 23.26], [3.2, 1.85, 24.14], [5.38, 3.6, 6.51], [5.38, 5.4, 7.46], [3.58, 5.4, 8.4], [5.38, 3.6, 9.13], [3.58, 3.6, 10.1], [3.59, 5.4, 11.11], [5.39, 3.6, 11.71], [5.39, 5.39, 12.72], [3.6, 5.39, 13.76], [5.39, 3.6, 14.28], [3.6, 3.6, 15.32], [3.6, 5.39, 16.36], [5.39, 3.6, 16.88], [5.39, 5.39, 17.92], [3.6, 5.41, 18.91], [5.38, 3.6, 19.53], [3.6, 3.59, 20.56], [3.4, 5.4, 21.46], [5.23, 3.59, 22.29], [5.52, 5.38, 23.25], [3.65, 5.23, 24.1], [1.69, 3.64, 49.49], [3.51, 4.15, 47.92], [1.17, 5.45, 47.91], [7.06, 3.1, 47.93], [2.22, 1.81, 47.93], [1.69, 3.62, 47.63], [5.29, 3.62, 45.28], [1.71, 0.03, 45.3], [7.13, 4.47, 45.3], [3.45, 2.78, 45.3], [0.86, 1.87, 45.31], [2.54, 5.38, 45.3], [5.31, 0.01, 44.04], [1.7, 3.61, 43.05], [7.07, 3.13, 42.76], [2.17, 1.8, 42.71], [3.51, 4.08, 42.7], [1.24, 5.44, 42.74], [7.13, 0.49, 42.49], [4.84, 1.83, 42.49], [3.49, 6.73, 42.49], [5.78, 5.38, 42.5], [5.31, 0.01, 42.16], [1.66, 3.62, 41.17], [1.72, 0.03, 39.91], [5.29, 3.61, 39.91], [3.6, 0.74, 39.91], [7.02, 6.51, 39.9], [4.52, 5.5, 39.91], [6.06, 1.74, 39.89], [1.71, 3.6, 38.64], [5.28, 7.18, 37.65], [3.49, 6.6, 37.36], [5.88, 5.39, 37.37], [7.08, 0.58, 37.37], [4.72, 1.79, 37.37], [3.51, 4.16, 37.09], [1.13, 5.4, 37.09], [7.11, 3.02, 37.09], [2.28, 1.81, 37.09], [1.71, 3.6, 36.79], [5.26, 0.03, 35.8], [5.31, 3.62, 34.54], [1.69, 0.02, 34.54], [0.01, 4.34, 34.54], [3.42, 2.92, 34.53], [0.93, 1.9, 34.54], [2.47, 5.33, 34.52], [5.31, 0.01, 33.27], [1.69, 3.59, 32.28], [7.06, 3.11, 31.95], [2.17, 1.77, 31.94], [3.5, 4.07, 31.93], [1.21, 5.4, 31.94], [7.11, 0.47, 31.69], [4.82, 1.82, 31.7], [3.47, 6.72, 31.72], [5.75, 5.36, 31.71], [5.29, 7.19, 31.4], [1.68, 3.59, 30.39], [1.69, 7.17, 29.16], [5.29, 3.58, 29.15], [3.55, 0.82, 29.11], [7.02, 6.35, 29.1], [4.45, 5.44, 29.11], [6.13, 1.72, 29.09], [5.29, 7.18, 26.96], [3.45, 6.84, 26.56], [5.61, 5.34, 26.53], [7.12, 0.32, 26.56], [4.95, 1.81, 26.54], [5.28, 7.18, 24.97]], "relaxed_positions_A": [[1.78, 0.01, 6.51], [1.78, 1.8, 7.46], [7.18, 1.81, 8.4], [1.78, 0.01, 9.13], [7.17, 0.0, 10.1], [7.19, 1.8, 11.11], [1.8, 0.0, 11.71], [1.8, 1.8, 12.72], [0.0, 1.8, 13.76], [1.8, 0.0, 14.28], [0.0, 0.0, 15.32], [0.0, 1.8, 16.36], [1.8, 0.0, 16.88], [1.8, 1.8, 17.92], [7.19, 1.8, 18.93], [1.79, -0.0, 19.54], [0.0, 7.18, 20.54], [7.15, 1.79, 21.49], [1.67, 7.19, 22.27], [1.47, 1.81, 23.17], [6.91, 1.92, 24.12], [1.78, 3.6, 6.51], [1.78, 5.4, 7.46], [7.18, 5.4, 8.4], [1.78, 3.6, 9.13], [7.17, 3.6, 10.1], [7.19, 5.4, 11.11], [1.8, 3.6, 11.71], [1.8, 5.39, 12.72], [0.0, 5.39, 13.76], [1.8, 3.6, 14.28], [0.0, 3.6, 15.32], [0.0, 5.39, 16.36], [1.8, 3.6, 16.88], [1.8, 5.39, 17.92], [0.0, 5.39, 18.94], [1.79, 3.59, 19.52], [-0.0, 3.59, 20.53], [7.02, 5.39, 21.5], [1.69, 3.59, 22.2], [1.91, 5.37, 23.17], [0.1, 5.34, 24.13], [5.38, 0.01, 6.51], [5.38, 1.8, 7.46], [3.58, 1.81, 8.4], [5.38, 0.01, 9.13], [3.58, 0.0, 10.1], [3.59, 1.8, 11.11], [5.39, 0.0, 11.71], [5.39, 1.8, 12.72], [3.6, 1.8, 13.76], [5.39, 0.0, 14.28], [3.6, 0.0, 15.32], [3.6, 1.8, 16.36], [5.39, 0.0, 16.88], [5.39, 1.8, 17.92], [3.59, 1.79, 18.94], [5.39, -0.0, 19.54], [3.6, 7.19, 20.53], [3.57, 1.79, 21.51], [5.27, 7.19, 22.3], [5.06, 1.8, 23.21], [3.27, 1.84, 24.14], [5.38, 3.6, 6.51], [5.38, 5.4, 7.46], [3.58, 5.4, 8.4], [5.38, 3.6, 9.13], [3.58, 3.6, 10.1], [3.59, 5.4, 11.11], [5.39, 3.6, 11.71], [5.39, 5.39, 12.72], [3.6, 5.39, 13.76], [5.39, 3.6, 14.28], [3.6, 3.6, 15.32], [3.6, 5.39, 16.36], [5.39, 3.6, 16.88], [5.39, 5.39, 17.92], [3.6, 5.4, 18.93], [5.38, 3.59, 19.53], [3.59, 3.6, 20.54], [3.44, 5.4, 21.49], [5.27, 3.59, 22.26], [5.51, 5.38, 23.21], [3.65, 5.27, 24.11], [1.69, 3.64, 49.56], [3.51, 4.14, 47.99], [1.17, 5.45, 47.98], [7.05, 3.1, 48.0], [2.21, 1.81, 48.01], [1.69, 3.62, 47.71], [5.29, 3.62, 45.36], [1.7, 0.03, 45.37], [7.12, 4.47, 45.38], [3.45, 2.78, 45.37], [0.86, 1.87, 45.39], [2.54, 5.38, 45.37], [5.31, 0.01, 44.12], [1.7, 3.61, 43.12], [7.07, 3.13, 42.83], [2.17, 1.79, 42.79], [3.51, 4.08, 42.78], [1.23, 5.43, 42.82], [7.12, 0.48, 42.57], [4.83, 1.82, 42.56], [3.49, 6.73, 42.57], [5.78, 5.38, 42.57], [5.31, 0.0, 42.24], [1.66, 3.62, 41.25], [1.71, 0.03, 39.99], [5.28, 3.61, 39.99], [3.6, 0.74, 39.99], [7.02, 6.51, 39.98], [4.52, 5.49, 39.98], [6.06, 1.74, 39.97], [1.71, 3.6, 38.71], [5.28, 7.18, 37.73], [3.48, 6.6, 37.43], [5.88, 5.39, 37.44], [7.08, 0.58, 37.45], [4.71, 1.79, 37.44], [3.51, 4.16, 37.16], [1.13, 5.4, 37.16], [7.1, 3.02, 37.17], [2.27, 1.81, 37.17], [1.71, 3.6, 36.87], [5.26, 0.02, 35.88], [5.31, 3.62, 34.61], [1.69, 0.02, 34.62], [0.01, 4.34, 34.62], [3.42, 2.92, 34.61], [0.93, 1.9, 34.61], [2.46, 5.33, 34.6], [5.3, 0.01, 33.34], [1.68, 3.59, 32.36], [7.06, 3.12, 32.04], [2.15, 1.78, 32.04], [3.49, 4.06, 32.01], [1.22, 5.4, 32.03], [7.1, 0.46, 31.8], [4.81, 1.81, 31.82], [3.48, 6.72, 31.84], [5.75, 5.38, 31.83], [5.29, 7.19, 31.49], [1.67, 3.58, 30.5], [1.69, 7.19, 29.26], [5.29, 3.6, 29.26], [3.54, 0.84, 29.28], [7.04, 6.35, 29.27], [4.46, 5.44, 29.29], [6.12, 1.75, 29.28], [5.29, 7.19, 27.0], [3.44, 6.88, 26.69], [5.6, 5.34, 26.68], [7.13, 0.31, 26.69], [4.98, 1.84, 26.68], [5.28, 7.19, 25.13]], "largest_force_eV_per_A": 0.06}, "notes_on_the_results": {"warnings": ["XeIF₇ relaxed to a volume 10% under that of the measured structure from which it started.", "This crystal is an adduct of XeF₂ and IF₅ molecules."]}, "run_times": ["structure search with the learned potential PET-MAD and D3 (156 atoms): 718 s on 16 vCPUs (AMD EPYC).", "r²SCAN+rVV10 potentials and edges of a bulk crystal in our DFT code, 2 runs (6 to 18 atoms): 4 to 9 s each on 16 vCPUs (AMD EPYC).", "HSE06 band edges of a bulk crystal in our DFT code, 2 runs (6 to 18 atoms): 6 to 17 s each on 16 vCPUs (AMD EPYC).", "r²SCAN+rVV10 relaxation of a slab in our DFT code, 3 runs (72 to 156 atoms): 69 to 1,041 s each on 16 vCPUs (Intel Xeon).", "r²SCAN+rVV10 single point of a slab in our DFT code, 3 runs (72 to 156 atoms): 65 to 487 s each on 16 vCPUs (Intel Xeon)."]}